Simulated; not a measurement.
{"formula": "Ba2NiWO6", "space_group": "Fm-3m", "property": "effective masses", "method": {"name": "r²SCAN+U without spin–orbit coupling or phonons, as the bare bands' conductivity masses, averaged over each edge's carriers at 300 K", "program": "The DFT code and BoltzTraP2 26.3.1", "known_error": "We have no test on magnets, whose masses depend strongly on the functional and the U."}, "notes": ["The distance to the next band is the least at one k-point, among the states within 0.1 eV of the edge.", "The masses are averaged over magnetic domains.", "Spin–orbit coupling on its heavy atoms can change the masses markedly.", "The moments are held in their order, which a real crystal may have lost at 300 K. Another order, even of nearly the same energy, can halve or double a heavy mass.", "These masses can depend strongly on the U, and with the same U two codes differed by a quarter in one of our tests. Real carriers in such a crystal may hop as small polarons, which are left out.", "The remaining notes are on the crystal's structure and ground state.", "In our tests on oxides of divalent Mn or Ni, the gap in r²SCAN with a U was mostly too narrow, by up to 1.8 eV.", "r²SCAN+U can choose the wrong magnetic order, or give one to a crystal that really has none."], "structure": {"cell": {"a": 8.087}, "sites": [["Ba", "8c", 0.25, 0.25, 0.25], ["Ni", "4a", 0, 0, 0], ["W", "4b", 0.5, 0.5, 0.5], ["O", "24e", 0.2615, 0, 0]], "relaxed_in": "r²SCAN+U (U = 2.4 eV on Ni and 3 eV on W)", "starting_structure": "a measured one from the Crystallography Open Database"}, "values": {"electron_mass_mₑ": 2.1, "electron_density_of_states_mass_mₑ": 4.4, "effective_density_of_conduction_states_at_300_K_per_cm3": 2.3e+20, "distance_to_the_next_conduction_band_of_its_spin_eV": 0.16, "hole_mass_mₑ": 2.8, "hole_density_of_states_mass_mₑ": 9.6, "effective_density_of_valence_states_at_300_K_per_cm3": 7.5e+20, "distance_to_the_next_valence_band_of_its_spin_eV": 0.0}, "ground_state": {"method": "r²SCAN+U", "program": "dft", "energy_above_hull_meV_per_atom": 0, "magnetic_order": "antiferromagnetic"}, "notes_on_the_results": {"notes": ["Two bands of one spin meet at the valence top.", "The magnetic cell is twice as large as the crystal's primitive cell. That folds the bands, so the next band can be the same one, brought from another wavevector."]}, "run_times": {"this_property": ["r²SCAN+U single point with band energies, 7 runs (20 atoms, 256 k-points, spin-polarised): from 14 s (bands at 1 k-point) to 56 s (bands at 320 k-points) on 16 vCPUs, summing to 4.1 min.", "BoltzTraP2, band interpolation and Boltzmann transport (20 atoms, 32 bands, 472 irreducible k-points): 27 s on 4 vCPUs (Intel Xeon).", "Together these used 67 vCPU-minutes."]}}